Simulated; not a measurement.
{"formula": "MgAm2(BO3)2", "space_group": "C2/m", "property": "band gap", "method": {"name": "HSE06, without phonons or spin–orbit coupling", "program": "our DFT code", "known_error": "We have no test on such magnets, and in our tests on four magnetic dioxides of actinides HSE06 missed the measured gap by 0.3 eV on average."}, "notes": ["With americium this gap may depend on the code: in our one test, of its diiodide, VASP's was 0.4 eV narrower than our DFT code's.", "HSE06 with spin–orbit coupling isn't set up here for magnets.", "Spin–orbit coupling, which is left out, splits a partly filled f shell, and may change this gap markedly.", "The remaining notes are on the crystal's structure and ground state.", "Nearly all the compounds of Am from which the hull is built are copies of like elements' compounds, so a missing competing phase is likelier than usual.", "A partly filled 5f shell has several states in r²SCAN, and a calculation can end in one that is up to 0.1 eV per atom above the lowest, with another gap and another ranking of the magnetic orders. In our tests against measurement, r²SCAN bound trivalent americium too weakly, by about 0.8 eV for each Am atom, and tetravalent by 0.4. So it can make americium divalent where it really isn't.", "The ground state's moments on americium are the spins alone, without the orbital moments that spin–orbit coupling brings. In trivalent americium, the usual kind, the orbital moment cancels the spin, so americium may really have no moment.", "r²SCAN puts the filled 5f levels of americium too high and the empty ones too low, so the real gap may be much wider than r²SCAN's, as it was by 1.5 to 2 eV in our tests of three dioxides.", "The ground state's two gaps alone don't show whether spin–orbit coupling has inverted the bands.", "r²SCAN can choose the wrong magnetic order, or give one to a crystal that really has none."], "structure": {"cell": {"a": 9.114, "b": 5.153, "c": 6.125, "beta": 118.88}, "sites": [["Mg", "2a", 0, 0, 0], ["Am", "4i", 0.208, 0, 0.6738], ["B", "4i", 0.4342, 0, 0.2287], ["O", "4i", 0.267, 0, 0.1612], ["O", "8j", 0.0214, 0.269, 0.2642]], "relaxed_in": "r²SCAN", "starting_structure": "a guess, made by putting other elements into another crystal's structure, with its cell estimated from like compounds, by learned potentials and a fit to DFT's volumes"}, "values": {"band_gap_eV": 1.65, "gap_type": "direct", "valence_top_at": "Γ", "conduction_bottom_at": "Γ", "least_direct_gap_eV": 1.65, "band_gap_with_spin_orbit_eV": null}, "ground_state": {"method": "r²SCAN", "program": "our DFT code", "energy_above_hull_meV_per_atom": 31, "band_gap_eV": 0.49, "band_gap_with_spin_orbit_eV": 0.09, "magnetic_order": "ferromagnetic"}, "notes_on_the_results": {"notes": ["Both edges belong to the majority spin."]}, "run_times": {"this_property": ["Our DFT code, HSE06 single point with band energies (11 atoms, 60 k-points, bands at 4 k-points, spin-polarised): 2.2 min on 16 vCPUs (Intel Xeon).", "Our DFT code, PBEsol+U single point (11 atoms, 3×3×3 k-mesh, spin-polarised): 7 s on 4 vCPUs (Intel Xeon).", "Our DFT code, HSE06 single point (11 atoms, 60 k-points, spin-polarised): 65 s on 16 vCPUs (Intel Xeon).", "Together these used 54 vCPU-minutes."]}}